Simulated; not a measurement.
{"formula": "Y7RhBr12", "space_group": "R-3", "property": "band gap", "method": {"name": "HSE06, without phonons or spin–orbit coupling, but for the values that name the coupling", "program": "dft", "known_error": "In our tests on 13 compounds of Ru, Rh or Os without moments, to which it gave under 2.3 eV, HSE06's gap was always wider than the measured one, by 0.35 eV on average."}, "notes": ["HSE06's band edges were sought on its k-mesh, at points where the ground state's bands lie at or near their edges, and where its own levels pointed to a narrower gap. So a place that symmetry doesn't fix is usually taken from those bands, and is only rough.", "The change that spin–orbit coupling makes to the gap is from HSE06 made self-consistent with it.", "Coordinates of k are in the reciprocal axes of the conventional cell."], "structure": {"cell": {"a": 14.562, "c": 10.051}, "sites": [["Y", "3a", 0, 0, 0], ["Y", "18f", 0.0452, 0.1672, 0.3504], ["Rh", "3b", 0, 0, 0.5], ["Br", "18f", 0.018, 0.5874, 0.1599], ["Br", "18f", 0.0494, 0.1797, 0.8438]], "relaxed_in": "r²SCAN+rVV10", "starting_structure": "a guess, made by putting other elements into another crystal's structure, and relaxing or resizing it with learned potentials"}, "values": {"band_gap_eV": 0.49, "gap_type": "indirect, but nearly direct", "valence_top_at": "near k = (0.35, 0, 0.21)", "conduction_bottom_at": "near k = (0, 0, 0.4)", "least_direct_gap_eV": 0.51, "least_direct_gap_at": "near k = (0.42, −0.03, 0.31)", "band_gap_with_spin_orbit_eV": 0.49, "valence_top_with_spin_orbit_at": "Γ", "least_direct_gap_with_spin_orbit_eV": 0.51}, "ground_state": {"method": "r²SCAN+rVV10", "program": "dft", "energy_above_hull_meV_per_atom": 7, "band_gap_eV": 0.17, "magnetic_order": "none"}, "notes_on_the_results": {"notes": ["At their nearest, the two edges' k-points lie 0.21 Å⁻¹ apart."]}, "run_times": {"this_property": ["HSE06 single point with band energies, 6 runs (20 atoms): from 45 s (2×2×2 k-mesh, bands at 3 k-points) to 2.0 min (3×3×3 k-mesh, bands at 19 k-points) on 16 vCPUs (Intel Xeon), summing to 9.3 min.", "HSE06 single point, 2 runs (20 atoms): 14 s (2×2×2 k-mesh) and 55 s (3×3×3 k-mesh) on 16 vCPUs (Intel Xeon).", "r²SCAN+SOC single point with band energies (20 atoms, 3×3×3 k-mesh, with a search for the band edges over many further k-points): 20 s on 16 vCPUs (Intel Xeon).", "HSE06+SOC single point with band energies, 3 runs (20 atoms, 2×2×2 k-mesh): from 2.3 min (bands at 4 k-points) to 7.4 min (bands at 19 k-points) on 32 vCPUs (Intel Xeon), summing to 16 min.", "r²SCAN single point (20 atoms, 3×3×3 k-mesh): 16 s on 4 vCPUs (Intel Xeon).", "r²SCAN single point (20 atoms, 4×4×4 k-mesh): 10 s on 16 vCPUs (Intel Xeon).", "r²SCAN single point with band energies, 3 runs (20 atoms, 54 k-points): from 9 s (bands at 26 k-points) to 45 s (bands at 41 k-points) on 16 vCPUs, summing to 66 s.", "Together these used 12 vCPU-hours."]}}